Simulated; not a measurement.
{"formula": "Fe2Zn", "space_group": "P-3m1", "property": "plasma frequency and Fermi velocity", "method": {"name": "r²SCAN", "program": "The DFT code and BoltzTraP2 26.3.1", "known_error": "In our tests on 28 metals, its plasma frequencies missed the measured ones by 13% in the median and were mostly too high, most of all in the magnets Fe and FeSn, at 1.7 and 2.6 times the measured."}, "notes": ["BoltzTraP2 interpolated the bands from 619 irreducible k-points. The sums over the Fermi surface are at 300 K, without spin–orbit coupling. The plasma frequency is Drude's, unscreened. All electrons are taken to have one mean free path λ, which isn't calculated. Correlations that make electrons heavier are left out.", "These are the figures of the magnetic order that is given, and can change much with that order.", "The remaining notes are on the crystal's structure and ground state.", "r²SCAN puts the magnetic metals Cr, Fe and Co too low in energy beside many of their compounds, so one that has been made can seem unstable, most of all where that element is among its competing phases.", "r²SCAN can give a metal moments that are too large, or that the real one lacks, and can choose the wrong order."], "structure": {"cell": {"a": 4.097, "c": 2.491}, "sites": [["Fe", "2d", "1/3", "2/3", 0.3612], ["Zn", "1a", 0, 0, 0]], "relaxed_in": "r²SCAN", "starting_structure": "a calculated one from the Alexandria database"}, "values": {"plasma_frequency_eV": 6.53, "rms_fermi_velocity_1e5_m_per_s": 6.15, "resistivity_times_mean_free_path_1e-16_ohm_m2": 8.35, "spin_polarisation_of_current_percent": 58}, "ground_state": {"method": "r²SCAN", "program": "dft", "energy_above_hull_meV_per_atom": 46, "magnetic_order": "ferromagnetic"}, "notes_on_the_results": {"notes": ["The resistivity times λ is 8.94 × 10⁻¹⁶ Ω m² in the ab plane and 7.37 along c, with a harmonic mean of 8.35.", "The mean plasma frequency is 5.81 eV for the majority spin and 2.98 eV for the minority spin, which add in squares. In these sums the two spins have 0.18 and 0.34 states per eV and atom, with root-mean-square velocities of 9.32 and 3.47 × 10⁵ m/s. With one relaxation time, the current's spin polarisation is 58%, in favour of the majority spin."]}, "run_times": {"this_property": ["r²SCAN single point with band energies, 3 runs (3 atoms, 6,561 k-points, spin-polarised): from 10 s (bands at 250 k-points) to 13 s (bands at 619 k-points) on 16 vCPUs (AMD EPYC), summing to 34 s.", "BoltzTraP2, band interpolation and Boltzmann transport, 2 runs (3 atoms): 14 s (6 bands, 250 irreducible k-points) and 16 s (7 bands, 619 irreducible k-points) on 4 vCPUs (Intel Xeon).", "Together these used 11 vCPU-minutes."]}}